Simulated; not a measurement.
{"formula": "Cr2Ni9Sn", "space_group": "P4/mmm", "property": "plasma frequency and Fermi velocity", "method": {"name": "r²SCAN", "program": "The DFT code and BoltzTraP2 26.3.1", "known_error": "In our tests on 28 metals, its plasma frequencies missed the measured ones by 13% in the median and were mostly too high, most of all in the magnets Fe and FeSn, at 1.7 and 2.6 times the measured."}, "notes": ["BoltzTraP2 interpolated the bands from 6318 irreducible k-points. The sums over the Fermi surface are at 300 K, without spin–orbit coupling. The plasma frequency is Drude's, unscreened. All electrons are taken to have one mean free path λ, which isn't calculated. Correlations that make electrons heavier are left out.", "These are the figures of the magnetic order that is given, and can change much with that order.", "The remaining notes are on the crystal's structure and ground state.", "r²SCAN puts the magnetic metals Cr, Fe and Co too low in energy beside many of their compounds, so one that has been made can seem unstable, most of all where that element is among its competing phases.", "r²SCAN can give a metal moments that are too large, or that the real one lacks, and can choose the wrong order."], "values": {"plasma_frequency_eV": 2.63, "rms_fermi_velocity_1e5_m_per_s": 1.75, "resistivity_times_mean_free_path_1e-16_ohm_m2": 14.9, "lowest_plasma_frequency_eV": 2.08, "highest_plasma_frequency_eV": 2.87, "resistivity_times_mean_free_path_along_best_axis_1e-16_ohm_m2": 12.6, "resistivity_times_mean_free_path_along_worst_axis_1e-16_ohm_m2": 23.4, "spin_polarisation_of_current_percent": 35}, "structure": {"cell": {"a": 3.589, "c": 10.715}, "sites": [["Cr", "2g", 0, 0, 0.3387], ["Ni", "1c", 0.5, 0.5, 0], ["Ni", "2e", 0, 0.5, 0.5], ["Ni", "2h", 0.5, 0.5, 0.3385], ["Ni", "4i", 0, 0.5, 0.1782], ["Sn", "1a", 0, 0, 0]], "relaxed_in": "r²SCAN", "starting_structure": "a calculated one from the Alexandria database"}, "ground_state": {"method": "r²SCAN", "program": "dft", "energy_above_hull_meV_per_atom": 30, "magnetic_order": "ferromagnetic"}, "notes_on_the_results": {"notes": ["The plasma frequency is 2.87 eV in the ab plane and 2.08 along c, with a root mean square of 2.63.", "The resistivity times λ is 12.6 × 10⁻¹⁶ Ω m² in the ab plane and 23.4 along c, with a harmonic mean of 14.9.", "The mean plasma frequency is 2.17 eV for the majority spin and 1.50 eV for the minority spin, which add in squares. In these sums the two spins have 0.92 and 0.08 states per eV and atom, with root-mean-square velocities of 1.50 and 3.51 × 10⁵ m/s. With one relaxation time, the current's spin polarisation is 35%, in favour of the majority spin."]}, "run_times": {"this_property": ["r²SCAN single point with band energies, 36 runs (12 atoms, 784 k-points, spin-polarised): from 19 s (bands at 336 k-points) to 57 s (bands at 60 k-points) on 16 vCPUs, summing to 18 min.", "BoltzTraP2, band interpolation and Boltzmann transport, 5 runs (12 atoms, 27 bands): from 8 s (60 irreducible k-points) to 47 s (2,356 irreducible k-points) on 4 vCPUs (Intel Xeon), summing to 85 s.", "BoltzTraP2, band interpolation and Boltzmann transport (12 atoms, 27 bands, 6,318 irreducible k-points): 4.1 min on 32 vCPUs (AMD EPYC).", "Together these used 7.1 vCPU-hours."]}}